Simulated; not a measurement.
{"formula": "AgSn", "space_group": "P6_3/mmc", "property": "Mössbauer parameters", "of": {"nucleus": "119Sn"}, "method": {"name": "r²SCAN", "program": "dft", "known_error": "In our tests its isomer shifts missed 27 measured ones by 0.12 mm/s on average, and its splittings were typically a quarter off, and too large for tin(II)."}, "notes": ["The parameters are for atoms at rest. Velocities are for the γ ray of 23.87 keV. The splitting has the sign of eQVzz, for the excited level's tabulated quadrupole moment Q of −132 mb (Stone, IAEA, INDC(NDS)-0833, 2021).", "The isomer shift is against CaSnO₃ or SnO₂, from the density at the nucleus by a straight line that is fitted to the measured shifts of 27 sites. How well it ranks similar crystals hasn't been tested.", "Spin–orbit coupling is left out, which can move the gradients at and beside Sn. In our tests it moved some heavy elements' by next to nothing, and Bi's in Bi₂Se₃ by over half.", "The remaining notes are on the crystal's structure and ground state.", "r²SCAN puts grey tin, the reference for Sn, about 0.1 eV per atom too far below white tin, the metal (against the real difference in Mehl et al., arXiv:2010.07168). So a metal's formation energy can be about 0.1 eV too high for each Sn atom, as our fit to measured intermetallics also finds, with a wide scatter. That changes its energy above the hull only where elemental Sn is a competing phase."], "values": {"sites": {"Sn": {"isomer_shift_mm_per_s": 2.44, "quadrupole_splitting_mm_per_s": -0.37, "Vzz_1e21_V_per_m2": 4.45, "asymmetry": 0, "Vzz_axis": "along c"}}}, "structure": {"cell": {"a": 4.376, "c": 5.577}, "sites": [["Ag", "2a", 0, 0, 0], ["Sn", "2c", "1/3", "2/3", 0.25]], "relaxed_in": "r²SCAN", "starting_structure": "a calculated one from the Alexandria database"}, "ground_state": {"method": "r²SCAN", "program": "dft", "energy_above_hull_meV_per_atom": 99, "magnetic_order": "none"}, "notes_on_the_results": {"notes": ["By Löwdin's projections, Sn's valence shell holds 1.71 s and 2.73 p electrons, of which the p orbital along the axis of Vzz holds 0.86 electrons, and the two across it 0.94 each on average. These counts move charge from anions to cations, so they compare only between sites with like neighbours, and to about 0.03 electron. In our tests an imbalance of under 0.2 electron followed the gradient poorly. In a few test crystals an s electron was worth about +3.6 mm/s of shift, and a p electron −0.4."]}, "run_times": {"this_property": ["r²SCAN single point with electric field gradients (4 atoms, 13,520 k-points): 17 s on 16 vCPUs (Intel Xeon).", "r²SCAN single point with electric field gradients (4 atoms, 5,415 k-points): 27 s on 4 vCPUs (Intel Xeon).", "r²SCAN single point (4 atoms, 2,700 k-points): 14 s on 4 vCPUs (AMD EPYC).", "Together these used 7.3 vCPU-minutes."]}}